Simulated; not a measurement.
{"material": "amorphous SiO₂/largely crystalline HfO₂ with an oxide layer of 50% Bi and 50% Rb", "family": "dipole layers between amorphous silica and largely crystalline hafnia", "design": {"dopant": "Rb", "codopant": "Bi", "share": 50}, "added_cations_1e14_per_cm2": {"Bi": 3.63, "Rb": 3.63}, "method": "Learned potentials made this structure. NEP89 quenched the two films, and PET-MAD relaxed them, and then, with every mass set to 25 u, melted the middle of the stack at 5000 K, held it at 3200 K for 4.5 ps, cooled it to 1400 K in 9 ps and then to 100 K, and relaxed it. r²SCAN at 500 eV (PAW, Γ point, dipole correction) then relaxed it for up to 12 steps, towards 0.12 eV/Å. Atoms tagged 0 stayed where the potentials put them, and those tagged 2 moved as one body. The undoped stacks' and crystalline oxides' values were calculated beforehand in the DFT code, with the same PAW files. A threshold shift is the vacuum step of a blank, which is the same stack with a layer of HfO₂, less this stack's.", "check_against_measurements": "This method missed its check: for six elements, differences between mean shifts were 0.32 V off, where 0.25 was allowed and predicting no change gives 0.44. That supports a large change's direction, and not its size. The other quantities are unchecked. No measured shift was compared for Bi. No measured shift was compared for Rb.", "limits": "There is no silicon channel, gate metal or fixed charge, and the layer was put at the interface by hand. The potentials have no explicit long-range electrostatics. PET-MAD's energies favour large dipoles more than r²SCAN's do, so it probably exaggerates differences between layers. The slab's free faces can set its gap. The melt's height is fixed by an assumed volume for each oxide, which the added thickness mostly repeats.", "note": "This is one small glass. Its step scatters from glass to glass by 0.6 to 1.2 V, depending on the layer, so only the mean of many is a prediction. A state's shares are as the DFT code divides it among the atoms, and another division would give other shares.", "zero_of_the_shifts": "The blank only adds HfO₂ to HfO₂, which should shift nothing, yet its vacuum step lies 0.26 ± 0.05 V from that of the stack with no layer, for an unknown cause. So the zero of these shifts is unsure by about that much, and those from the blank were mostly more negative than the measured ones.", "threshold_shift_of_all_cells_V": {"mean": -1.422, "standard_error": 0.084, "cells": 125, "mean_from_the_stack_with_no_layer": -1.171}, "r2SCAN": {"vacuum_step_hafnia_less_silica_eV": -0.109, "slab_gap_eV": 4.081, "highest_filled_state_shares": {"O": 0.94, "Si": 0.0, "Hf": 0.05, "Bi": 0.01, "Rb": 0.0}, "lowest_empty_state_shares": {"O": 0.69, "Si": 0.25, "Hf": 0.0, "Bi": 0.02, "Rb": 0.04}, "threshold_shift_V": -0.889, "largest_force_left_eV_per_angstrom": 0.584, "dopants": {"Bi": {"effective_coordination_number": 3.65, "oxygen_bond_angstrom": 2.174, "share_of_its_oxygens_on_Si": 0.43, "share_of_its_oxygens_on_Hf": 0.57}, "Rb": {"effective_coordination_number": 5.69, "oxygen_bond_angstrom": 2.976, "share_of_its_oxygens_on_Si": 0.8, "share_of_its_oxygens_on_Hf": 0.3}}, "Si_O_Si_bridges": 42, "oxygens_on_one_Si": 12, "O_O_bonds": 0}, "structure_from_the_learned_potentials": {"cell_angstrom": [10.5, 10.5, 30.0], "elements": "O O Si Si Si Si O Si O O O Si O O O O O O O O Si Si Si Si O O O O O O O Si O O O O O O Si O Si O O O Si Si Si Si O O Si Si Si O O O Si O O O O O O Si Si Si O O O O O O Hf O O O Hf O Hf O O Hf Hf O Hf O O O O Hf O Hf Hf O O O O O O O O O O O O O O O O Hf O O Hf Hf O Hf O O O O Hf Hf Hf O Hf Hf Hf Hf O O O O O O Hf O O O O Hf Hf O O Hf O O O O Bi O O Rb Bi O Rb Rb Bi Rb O Bi", "tags": "0100001111100111010100100100001000100110110110111110111110110001001100001121112222212221222111221122212121111112122221121212122112112221121121211111111111111111", "positions_angstrom": [[1.488, 1.186, 7.116], [4.227, 1.294, 10.464], [5.208, 3.607, 6.46], [2.001, 6.512, 8.681], [0.108, 1.765, 7.811], [2.524, 10.424, 6.891], [7.781, 4.549, 11.827], [5.642, 1.135, 11.353], [9.314, 10.407, 10.582], [4.738, 9.275, 10.013], [5.411, 8.438, 17.284], [10.142, 4.735, 8.111], [2.964, 9.984, 8.409], [8.847, 2.439, 10.854], [7.182, 8.817, 10.974], [5.9, 2.489, 12.167], [0.076, 7.246, 5.317], [9.384, 0.236, 16.282], [6.92, 10.474, 6.329], [5.471, 10.281, 12.296], [5.449, 0.636, 6.663], [6.545, 5.991, 6.602], [4.598, 5.996, 11.813], [3.738, 6.014, 6.325], [5.057, 3.62, 8.077], [6.767, 3.677, 9.747], [7.717, 6.801, 5.846], [5.443, 2.107, 5.984], [2.614, 6.814, 5.493], [1.752, 9.341, 5.959], [2.023, 7.123, 10.149], [5.653, 4.68, 9.14], [9.348, 0.839, 7.302], [1.266, 7.563, 7.685], [5.501, 3.3, 16.128], [9.539, 5.99, 7.29], [3.376, 6.123, 7.91], [5.305, 7.444, 11.956], [6.551, 3.906, 12.688], [9.103, 8.836, 6.432], [5.57, 8.906, 11.34], [0.365, 1.715, 9.401], [10.342, 3.314, 7.33], [0.447, 1.472, 12.092], [4.058, 7.537, 17.333], [9.23, 7.217, 6.246], [10.07, 1.364, 10.807], [6.938, 3.892, 15.686], [4.732, 5.317, 10.305], [9.212, 4.586, 9.434], [8.21, 3.833, 10.43], [4.172, 0.146, 9.288], [2.105, 7.436, 11.783], [8.887, 7.102, 13.966], [8.491, 7.917, 16.864], [3.044, 6.082, 12.2], [0.012, 7.07, 14.052], [7.96, 9.428, 8.526], [2.78, 8.787, 12.133], [6.867, 0.773, 10.352], [6.523, 4.466, 6.034], [3.907, 4.44, 5.898], [3.986, 0.092, 6.143], [7.838, 9.981, 10.055], [1.427, 7.761, 6.069], [8.323, 10.082, 7.1], [5.339, 4.966, 12.811], [0.646, 7.196, 12.53], [5.176, 6.732, 6.135], [1.083, 5.178, 8.721], [6.45, 5.825, 8.253], [5.37, 0.556, 8.282], [7.601, 1.57, 20.592], [6.298, 0.694, 17.095], [7.597, 4.207, 22.861], [7.188, 3.624, 14.105], [5.954, 9.716, 18.906], [9.422, 5.367, 21.075], [7.598, 7.988, 24.24], [0.603, 6.741, 22.658], [4.098, 4.213, 22.87], [5.848, 5.323, 23.144], [4.096, 7.991, 24.246], [2.002, 7.942, 20.188], [5.848, 0.079, 23.152], [0.598, 4.212, 22.87], [9.348, 1.442, 24.632], [7.036, 5.44, 16.1], [2.347, 1.447, 24.64], [4.098, 2.743, 24.264], [5.848, 1.444, 24.63], [0.617, 6.507, 20.493], [7.935, 6.919, 20.511], [2.031, 2.633, 20.046], [2.348, 9.139, 24.677], [2.348, 3.891, 24.683], [3.94, 2.973, 18.547], [7.836, 5.5, 19.071], [9.344, 3.887, 24.682], [0.601, 9.466, 22.86], [4.09, 1.494, 22.677], [0.471, 8.362, 14.99], [2.346, 6.696, 24.623], [5.849, 0.409, 20.91], [7.596, 1.489, 22.675], [9.435, 2.759, 20.766], [0.408, 5.306, 18.879], [5.715, 5.803, 20.89], [8.167, 3.039, 16.274], [4.035, 1.834, 20.481], [7.789, 0.263, 19.049], [4.086, 6.742, 22.659], [1.76, 2.466, 17.969], [0.6, 7.989, 24.245], [5.85, 9.135, 24.672], [2.348, 0.085, 23.158], [7.598, 9.462, 22.854], [4.367, 8.787, 19.991], [2.781, 1.361, 16.581], [4.096, 9.466, 22.86], [2.592, 9.608, 19.301], [0.598, 2.742, 24.264], [8.253, 1.42, 17.419], [9.349, 6.692, 24.612], [0.458, 1.351, 20.571], [9.348, 5.323, 23.144], [2.347, 5.329, 23.149], [3.923, 6.906, 20.551], [5.713, 2.942, 20.622], [5.851, 3.889, 24.683], [10.196, 2.52, 18.206], [2.393, 0.308, 21.058], [5.846, 6.695, 24.61], [0.6, 1.494, 22.677], [7.598, 2.74, 24.26], [2.441, 5.57, 21.052], [9.311, 0.287, 21.101], [9.346, 9.132, 24.67], [2.814, 8.609, 17.561], [9.33, 4.115, 19.307], [9.349, 0.079, 23.153], [9.645, 7.796, 20.112], [7.596, 6.736, 22.656], [4.615, 1.806, 17.088], [4.099, 6.423, 18.574], [1.09, 0.414, 18.799], [6.855, 8.269, 19.763], [7.616, 2.861, 18.905], [5.846, 4.513, 19.061], [0.602, 5.714, 14.732], [1.81, 3.91, 16.633], [2.267, 3.404, 11.033], [7.24, 7.362, 15.357], [4.18, 0.523, 18.86], [9.31, 10.022, 13.393], [10.4, 3.04, 14.471], [10.249, 8.967, 16.987], [3.117, 9.533, 14.628], [3.625, 6.697, 16.011], [1.6, 5.935, 16.621]]}, "structure_after_r2SCAN": {"cell_angstrom": [10.5, 10.5, 30.0], "elements": "O O Si Si Si Si O Si O O O Si O O O O O O O O Si Si Si Si O O O O O O O Si O O O O O O Si O Si O O O Si Si Si Si O O Si Si Si O O O Si O O O O O O Si Si Si O O O O O O Hf O O O Hf O Hf O O Hf Hf O Hf O O O O Hf O Hf Hf O O O O O O O O O O O O O O O O Hf O O Hf Hf O Hf O O O O Hf Hf Hf O Hf Hf Hf Hf O O O O O O Hf O O O O Hf Hf O O Hf O O O O Bi O O Rb Bi O Rb Rb Bi Rb O Bi", "tags": "0100001111100111010100100100001000100110110110111110111110110001001100001121112222212221222111221122212121111112122221121212122112112221121121211111111111111111", "positions_angstrom": [[1.488, 1.186, 7.116], [4.242, 1.282, 10.472], [5.208, 3.607, 6.46], [2.001, 6.512, 8.681], [0.108, 1.765, 7.811], [2.524, 10.424, 6.891], [7.846, 4.49, 11.835], [5.658, 1.118, 11.367], [9.331, 10.35, 10.592], [4.707, 9.262, 10.031], [6.1, 7.428, 17.313], [10.142, 4.735, 8.111], [2.964, 9.984, 8.409], [8.878, 2.393, 10.82], [7.191, 8.761, 10.924], [5.925, 2.472, 12.176], [0.076, 7.246, 5.317], [10.132, -0.607, 16.282], [6.92, 10.474, 6.329], [5.484, 10.249, 12.287], [5.449, 0.636, 6.663], [6.545, 5.991, 6.602], [4.736, 5.958, 11.856], [3.738, 6.014, 6.325], [5.057, 3.62, 8.077], [6.784, 3.678, 9.734], [7.717, 6.801, 5.846], [5.443, 2.107, 5.984], [2.614, 6.814, 5.493], [1.752, 9.341, 5.959], [2.074, 7.013, 10.191], [5.653, 4.68, 9.14], [9.348, 0.839, 7.302], [1.266, 7.563, 7.685], [5.98, 2.368, 16.082], [9.539, 5.99, 7.29], [3.376, 6.123, 7.91], [5.304, 7.469, 11.997], [6.669, 3.829, 12.746], [9.103, 8.836, 6.432], [5.606, 8.898, 11.323], [0.369, 1.678, 9.394], [10.342, 3.314, 7.33], [0.512, 1.332, 12.065], [4.743, 6.532, 17.4], [9.23, 7.217, 6.246], [10.089, 1.304, 10.81], [7.367, 3.088, 15.697], [4.802, 5.337, 10.332], [9.212, 4.569, 9.423], [8.231, 3.792, 10.426], [4.172, 0.146, 9.288], [2.082, 7.164, 11.851], [9.374, 5.923, 14.359], [8.838, 7.327, 17.029], [3.192, 5.976, 12.259], [0.449, 6.18, 14.172], [7.96, 9.428, 8.526], [2.476, 8.58, 12.321], [6.875, 0.743, 10.358], [6.523, 4.466, 6.034], [3.907, 4.44, 5.898], [3.986, 0.092, 6.143], [7.854, 9.962, 10.061], [1.427, 7.761, 6.069], [8.323, 10.082, 7.1], [5.516, 4.966, 12.854], [0.729, 6.572, 12.572], [5.176, 6.732, 6.135], [1.083, 5.178, 8.721], [6.45, 5.825, 8.253], [5.37, 0.556, 8.282], [8.455, 0.607, 20.583], [7.009, -0.243, 17.076], [8.457, 3.226, 22.898], [7.345, 3.464, 14.116], [6.794, 8.732, 18.883], [10.287, 4.388, 21.102], [8.458, 7.007, 24.276], [1.462, 5.76, 22.695], [4.958, 3.232, 22.907], [6.708, 4.343, 23.181], [4.956, 7.01, 24.282], [2.841, 7.022, 20.328], [6.708, -0.901, 23.189], [1.458, 3.231, 22.907], [10.207, 0.461, 24.669], [7.586, 4.478, 16.526], [3.207, 0.466, 24.676], [4.957, 1.762, 24.3], [6.708, 0.463, 24.667], [1.477, 5.536, 20.528], [8.782, 5.974, 20.561], [2.705, 1.695, 19.962], [3.208, 8.158, 24.713], [3.208, 2.911, 24.72], [4.801, 1.962, 18.654], [8.685, 4.576, 19.117], [10.204, 2.906, 24.718], [1.46, 8.485, 22.897], [4.95, 0.513, 22.714], [0.921, 7.439, 15.124], [3.206, 5.716, 24.66], [6.675, -0.562, 20.885], [8.456, 0.508, 22.712], [10.297, 1.749, 20.653], [1.257, 4.363, 18.879], [6.563, 4.853, 20.92], [8.57, 2.02, 15.933], [4.943, 0.82, 20.491], [8.604, -0.623, 18.981], [4.946, 5.761, 22.696], [2.412, 1.547, 17.95], [1.46, 7.008, 24.281], [6.71, 8.154, 24.708], [3.208, -0.896, 23.194], [8.458, 8.481, 22.89], [5.187, 7.805, 19.954], [3.46, 0.372, 16.642], [4.956, 8.486, 22.897], [3.384, 8.646, 19.327], [1.457, 1.761, 24.301], [8.935, 0.586, 17.323], [10.209, 5.711, 24.649], [1.316, 0.334, 20.65], [10.208, 4.342, 23.181], [3.207, 4.348, 23.185], [4.761, 5.954, 20.605], [6.605, 1.956, 20.666], [6.711, 2.908, 24.719], [10.878, 1.737, 17.888], [3.266, -0.626, 21.076], [6.706, 5.714, 24.647], [1.459, 0.513, 22.714], [8.458, 1.759, 24.297], [3.288, 4.599, 21.087], [10.127, -0.688, 21.128], [10.206, 8.152, 24.706], [3.494, 7.593, 17.611], [10.166, 3.193, 19.283], [10.209, -0.902, 23.19], [10.494, 6.819, 20.13], [8.456, 5.755, 22.693], [5.3, 0.829, 17.122], [4.81, 5.426, 18.623], [1.82, -0.559, 18.845], [7.702, 7.349, 19.84], [8.429, 1.966, 18.859], [6.681, 3.562, 19.09], [1.364, 4.878, 14.562], [2.67, 3.003, 16.612], [2.181, 3.44, 11.338], [7.69, 6.393, 15.606], [4.986, -0.494, 18.861], [10.226, 9.426, 13.28], [11.076, 2.216, 14.665], [10.75, 8.087, 17.112], [3.615, 8.599, 14.767], [4.362, 5.735, 16.032], [2.323, 5.007, 16.533]]}, "run_times": ["melt and quench of 2 cells with the learned potential PET-MAD, 64 runs (160 atoms): 1,852 to 6,949 s each on 4 vCPUs (AMD EPYC, Intel Xeon).", "r²SCAN relaxation, 125 runs (160 atoms): 99 to 931 s each on 16 vCPUs (AMD EPYC, Intel Xeon).", "HSE06 single point, 3 runs (160 atoms): 389 to 431 s each on 16 vCPUs (AMD EPYC)."]}